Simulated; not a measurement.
{"formula": "HfTa4Nb5", "space_group": "P4/mmm", "property": "relaxed structure and formation energy", "method": {"name": "r²SCAN", "program": "dft", "known_error": "On alloys and other crystals with few anions or none in our tests, it missed measured formation enthalpies by 0.05 eV per atom and volumes by 1.5% on average. Its competing phases and elements may have used any of our builds. Put on one zero, their energies agreed within 0.13 meV per atom in nine of ten, but about one magnetic run in fifty ended in another state."}, "notes": ["A learned potential took the relaxation's first steps, and DFT finished it. No distortion of lower symmetry was looked for, except any that an order of spins or orbitals brings, so the crystal may be unstable against one.", "The values with spin–orbit coupling rest on a further run, with no atom moved. All the others leave it out.", "The hull is built from a list of measured and predicted phases of these elements, in the same method. Most of those were relaxed by a learned potential and then loosely by DFT, which in a few left the potential's cell as it was.", "In our tests the cohesive energies of 22 transition metals missed by 0.4 eV per atom on average, and a compound carries its elements' errors in proportion.", "The states at the Fermi level are averaged over about 0.1 eV.", "A label such as Ta1 counts that element's sites, in the structure's order.", "The formation energy is relative to hcp Hf, bcc Ta and bcc Nb.", "Our list of phases has no other structure of this formula, so none was compared."], "values": {"formation_energy_eV_per_atom": 0.033, "energy_above_hull_meV_per_atom": 37, "cohesive_energy_eV_per_atom": 7.0, "band_gap_eV": 0.0, "states_at_fermi_level_per_eV_per_atom": 1.41, "unenhanced_sommerfeld_coefficient_mJ_per_K2_per_mol_of_atoms": 3.33, "density_g_per_cm3": 12.32, "volume_Å3_per_atom": 18.43, "magnetic_order": "none", "formation_energy_with_spin_orbit_eV_per_atom": 0.03, "band_gap_with_spin_orbit_eV": 0.0, "states_at_fermi_level_with_spin_orbit_per_eV_per_atom": 1.41, "dimensions_of_bonding": 3, "is_polar": false, "nearest_neighbours_Å": {"Ta–Nb": 2.83, "Hf–Nb": 2.99}, "neighbours": {"Hf": "8 Nb at 2.99 Å, 4 Hf at 3.31 Å and 2 Ta at 3.44 Å", "Ta1": "8 Nb (4 at 2.83 and 4 at 2.86 Å), 5 Ta (4 at 3.31 and 1 at 3.32 Å) and 1 Hf at 3.44 Å", "Ta2": "8 Nb (4 at 2.86 and 4 at 2.88 Å) and 6 Ta (1 at 3.27, 4 at 3.31 and 1 at 3.32 Å)", "Nb1": "8 Ta at 2.86 Å and 6 Nb at 3.31 Å", "Nb2": "4 Ta at 2.83 Å, 4 Hf at 2.99 Å and 5 Nb (1 at 3.23 and 4 at 3.31 Å)", "Nb3": "8 Ta (4 at 2.86 and 4 at 2.88 Å) and 6 Nb (1 at 3.23 and 5 at 3.31 Å)"}, "lowest_mixture_of_other_formulas": [{"formula": "Ta2Nb3", "space_group": "C2/m", "share_of_atoms": 0.833, "formation_energy_eV_per_atom": -0.005, "structure_is_by_analogy": true}, {"formula": "Hf", "share_of_atoms": 0.1}, {"formula": "Ta", "space_group": "P-42_1m", "share_of_atoms": 0.067, "formation_energy_eV_per_atom": -0.01, "lies_below_the_elements_reference": true, "structure_is_from": "the Materials Project"}], "energy_above_that_mixture_meV_per_atom": 37}, "structure": {"cell": {"a": 3.314, "c": 16.781}, "sites": [["Hf", "1a", 0, 0, 0], ["Ta", "2g", 0, 0, 0.2048], ["Ta", "2g", 0, 0, 0.4025], ["Nb", "1d", 0.5, 0.5, 0.5], ["Nb", "2h", 0.5, 0.5, 0.1106], ["Nb", "2h", 0.5, 0.5, 0.3028]], "relaxed_in": "r²SCAN", "before_relaxation": {"source": "a calculated one from the Alexandria database", "space_group": "P4/mmm", "cell": {"a": 3.329, "c": 16.787}, "sites": [["Hf", "1a", 0, 0, 0], ["Ta", "2g", 0, 0, 0.2042], ["Ta", "2g", 0, 0, 0.4023], ["Nb", "1d", 0.5, 0.5, 0.5], ["Nb", "2h", 0.5, 0.5, 0.1096], ["Nb", "2h", 0.5, 0.5, 0.3029]]}}, "notes_on_the_results": {"notes": ["No lower state came from starting with parallel or opposed spins. The first, coarse run had moments, which died in the relaxation."]}, "run_times": {"relaxation_and_ground_state": ["The learned potential PET-MAD, first guess at the structure, which DFT may not use (10 atoms): 19 s on 4 vCPUs (AMD EPYC).", "r²SCAN single point, 16 runs (10 atoms): from 13 s (256 k-points, light settings) to 34 s (256 k-points, spin-polarised, light settings) on 4 vCPUs (AMD EPYC), summing to 6.5 min.", "r²SCAN single point, 4 runs (20 atoms, 128 k-points, spin-polarised, light settings): 16 to 27 s each on 16 vCPUs (AMD EPYC), summing to 84 s.", "r²SCAN relaxation, 3 runs (10 atoms): from 17 s (484 k-points, 4 steps) to 19 s (256 k-points, spin-polarised, 4 steps) on 16 vCPUs (AMD EPYC), summing to 54 s.", "r²SCAN single point with band energies (10 atoms, 288 k-points, bands at 141 k-points): 12 s on 16 vCPUs (AMD EPYC).", "r²SCAN single point with density of states (10 atoms, 98 k-points, 784-point k-mesh for the density of states): 23 s on 4 vCPUs (AMD EPYC).", "r²SCAN+SOC single point with density of states (10 atoms, 98 k-points, 784-point k-mesh for the density of states): 25 s on 16 vCPUs (AMD EPYC).", "Together these used 76 vCPU-minutes."]}}